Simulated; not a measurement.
{"formula": "Y3CuZn3", "space_group": "C2/m", "property": "electric field gradients and quadrupole couplings", "method": {"name": "r²SCAN", "program": "dft", "known_error": "In our tests on 74 crystals, 83 quadrupole couplings of various elements lay typically 10% from the measured ones, and within 25% four times in five, though small ones can be far off."}, "notes": ["The gradients are for atoms at rest. Vzz is the tensor's principal value of largest size. A coupling is the size of eQVzz/h, for the isotope's tabulated quadrupole moment Q (Stone, IAEA, INDC(NDS)-0833, 2021). A site's number counts its element's sites in the structure's order."], "caution": "Some of these results are doubtful; see the notes after them.", "structure": {"cell": {"a": 9.876, "b": 4.421, "c": 14.535, "beta": 109.22}, "sites": [["Y", "4i", 0.041, 0, 0.3872], ["Y", "4i", 0.1074, 0, 0.9236], ["Y", "4i", 0.2596, 0, 0.2314], ["Cu", "4i", 0.2503, 0, 0.6024], ["Zn", "4i", 0.3642, 0, 0.4558], ["Zn", "4i", 0.3995, 0, 0.9207], ["Zn", "4i", 0.4436, 0, 0.7619]], "relaxed_in": "r²SCAN", "starting_structure": "a calculated one from the Alexandria database"}, "values": {"sites": {"Y1": {"Vzz_1e21_V_per_m2": 3.44, "asymmetry": 0.36}, "Y2": {"Vzz_1e21_V_per_m2": 3.99, "asymmetry": 0.05}, "Y3": {"Vzz_1e21_V_per_m2": 4.79, "asymmetry": 0.64}, "Cu": {"Vzz_1e21_V_per_m2": 4.36, "asymmetry": 0.53, "Vzz_axis": "at 75° to its shortest bond (to Zn)", "isotope": "63Cu", "quadrupole_coupling_size_MHz": 23.2, "highest_NQR_line_MHz": 12.1}, "Zn1": {"Vzz_1e21_V_per_m2": 3.52, "asymmetry": 0.9, "isotope": "67Zn", "quadrupole_coupling_size_MHz": 10.4, "highest_NQR_line_MHz": 2.79}, "Zn2": {"Vzz_1e21_V_per_m2": 5.26, "asymmetry": 0.19, "isotope": "67Zn", "quadrupole_coupling_size_MHz": 15.5, "highest_NQR_line_MHz": 4.62}, "Zn3": {"Vzz_1e21_V_per_m2": 5.3, "asymmetry": 0.67, "isotope": "67Zn", "quadrupole_coupling_size_MHz": 15.6, "highest_NQR_line_MHz": 4.37}}}, "ground_state": {"method": "r²SCAN", "program": "dft", "energy_above_hull_meV_per_atom": 38, "magnetic_order": "none"}, "notes_on_the_results": {"notes": ["By Löwdin's projections, Cu's d orbitals hold 9.74 electrons, and dxy + dx²−y² − (dxz + dyz)/2 − dz² is 0.00, with z along the axis of Vzz. These counts move charge from anions to cations, so they compare only between sites with like neighbours, and to about 0.03 electron. A positive imbalance makes Vzz more positive, but uneven p orbitals, which aren't counted, often outweigh it.", "At Y1, Y2, Y3, Zn1, Zn2 and Zn3, a coarser mesh of k-points may change the gradient by up to a quarter, or by 0.04 × 10²¹ V/m² where it is small.", "Where the asymmetry is near 1, Vzz's sign and axis say little."]}, "run_times": {"this_property": ["r²SCAN single point with electric field gradients, 2 runs (14 atoms): 20 s (288 k-points) and 38 s (735 k-points) on 16 vCPUs (AMD EPYC).", "r²SCAN single point (14 atoms, 288 k-points): 42 s on 16 vCPUs (Intel Xeon).", "Together these used 27 vCPU-minutes."]}}